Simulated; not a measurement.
{"formula": "NaMo2O2(PO4)(P2O7)", "space_group": "P2_1/c", "property": "magnetic ground state among collinear orders", "method": {"name": "r²SCAN+U (U = 2.7 eV on Mo)", "program": "dft", "known_error": "On oxides and halides with a U in our tests, it told rightly whether a magnet has a net moment or is an antiferromagnet in 158 of 184, missed measured ordered moments by 0.3 μB on average, and gave an order to 10 of 11 that really have none. Its competing phases and elements may have used any of our builds. Put on one zero, their energies agreed within 0.13 meV per atom in nine of ten, but about one magnetic run in fifty ended in another state."}, "notes": ["The moments are spins alone, and a site's is that within a sphere whose radius is about 0.4 of its atom's shortest bond. That holds only a third to three quarters of a 4d or 5d ion's spin.", "A label such as Mo1 counts that element's sites, in the structure's order.", "The gap in r²SCAN+U may be too narrow, but a U on Mo or W can also open a gap in a crystal that is really a metal.", "A U can give moments to a compound with one d electron that really has none, as it does the metal SrVO₃, and VO₂, whose ions really pair."], "caution": "Some of these results are doubtful; see the notes after them.", "values": {"magnetic_order": "ferrimagnetic", "kind_of_order_is_decided_in_this_method": true, "net_moment_μB_per_formula_unit": 0.0, "site_moments_μB": {"Mo1": 0.43, "Mo2": -0.43, "O5": -0.1, "O7": 0.09}, "list_of_orders": [{"order": "the ground state's order (spins opposed in none of the Mo1–Mo1 pairs at 4.70 Å, all of the Mo1–Mo2 pairs at 4.85 Å and none of the Mo2–Mo2 pairs at 5.12 Å)", "energy_meV_per_magnetic_atom": -4.8}, {"order": "spins opposed in none of the Mo1–Mo1 pairs at 4.70 Å, all of the Mo1–Mo2 pairs at 4.85 Å and all of the Mo2–Mo2 pairs at 5.12 Å", "energy_meV_per_magnetic_atom": -4.8}, {"order": "spins opposed in half of the Mo1–Mo1 pairs at 4.70 Å, all of the Mo1–Mo2 pairs at 4.85 Å and all of the Mo2–Mo2 pairs at 5.12 Å", "energy_meV_per_magnetic_atom": -4.7}, {"order": "spins opposed in all of the Mo1–Mo1 pairs at 4.70 Å, all of the Mo1–Mo2 pairs at 4.85 Å and none of the Mo2–Mo2 pairs at 5.12 Å", "energy_meV_per_magnetic_atom": -4.6}, {"order": "parallel spins", "energy_meV_per_magnetic_atom": 0}]}, "structure": {"cell": {"a": 6.389, "b": 22.419, "c": 8.621, "beta": 126.12}, "sites": [["Na", "4e", 0.0281, 0.1332, 0.207], ["Mo", "4e", 0.252, 0.7082, 0.0375], ["Mo", "4e", 0.4447, 0.0641, 0.7195], ["P", "4e", 0.0208, 0.099, 0.8008], ["P", "4e", 0.3605, 0.2035, 0.5878], ["P", "4e", 0.4677, 0.5823, 0.3455], ["O", "4e", 0.0553, 0.6602, 0.7897], ["O", "4e", 0.0644, 0.2068, 0.4573], ["O", "4e", 0.1319, 0.0581, 0.7256], ["O", "4e", 0.1891, 0.5667, 0.7014], ["O", "4e", 0.1805, 0.7236, 0.4418], ["O", "4e", 0.2439, 0.1113, 0.0238], ["O", "4e", 0.2745, 0.0633, 0.48], ["O", "4e", 0.3107, 0.6243, 0.1789], ["O", "4e", 0.3684, 0.5772, 0.4669], ["O", "4e", 0.4269, 0.1884, 0.4456], ["O", "4e", 0.4532, 0.1539, 0.7379], ["O", "4e", 0.4921, 0.0228, 0.2181], ["O", "4e", 0.4914, 0.238, 0.1889]], "relaxed_in": "r²SCAN+U (U = 2.7 eV on Mo)", "starting_structure": "a measured one from the Crystallography Open Database"}, "ground_state": {"method": "r²SCAN+U", "program": "dft", "energy_above_hull_meV_per_atom": 0}, "notes_on_the_results": {"notes": ["By their coarse meshes of k-points, the list's energies can be several meV off.", "Its opposed Mo moments are equal, as in an antiferromagnet, and it counts as ferrimagnetic only because no symmetry relates their sites. Spins are parallel out to 4.70 Å, and opposed in all of the Mo1–Mo2 pairs at 4.85 Å and in all at 4.92 Å.", "This is the lowest state found from 46 collinear starts. The list's distances and energies, per Mo, are from rougher runs with fewer k-points, on the structure relaxed from parallel spins. With the full k-points, and relaxed only where that promised a gain, this state lies 4.8 meV per Mo below parallel spins. Relaxing this order promised next to no gain, so its structure is the one to which the parallel start relaxed. The list leaves out further states, from −4.7 up.", "The electrons with a U may settle in several states, and this is the lowest that a search found in this cell."]}}